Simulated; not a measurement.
{"formula": "Sm2Co5Ga2", "space_group": "R-3m", "property": "Bader charges", "method": {"name": "r²SCAN, with Bader's analysis of the density", "program": "our DFT code", "known_error": "In our tests on ten compounds of lanthanides with 4f in the core, our DFT code's charge on the lanthanide was 0.03 to 0.08 e higher than VASP's, and no other element's differed by more."}, "notes": ["Sites are numbered by element in the order of the structure's list, and are given only where an element's atoms differ by 0.05 e or more.", "A Bader charge is not an oxidation state: in a salt it's usually smaller, and in an alloy it also counts how the atoms share the space.", "Our own script averages the atoms' charges, and gives any maximum of the density on a bond between two like atoms of a non-metal or metalloid to those atoms.", "Electrons between the atoms, as in an electride, count as an atom's unless the density has a maximum there.", "The remaining notes are on the crystal's structure and ground state.", "Sm is calculated as trivalent, with its 4f electrons held in the core, so their moment and levels are left out. Its PAW file is pslibrary's, regenerated with an added f projector that was set by agreement with VASP.", "r²SCAN puts the magnetic metals Cr, Fe and Co too low in energy beside many of their compounds, so one that has been made can seem unstable, most of all where that element is among its competing phases.", "r²SCAN can give a metal moments that are too large, or that the real one lacks, and can choose the wrong order."], "structure": {"cell": {"a": 5.216, "c": 35.231}, "sites": [["Sm", "6c", 0, 0, 0.3526], ["Sm", "6c", 0, 0, 0.4505], ["Co", "3a", 0, 0, 0], ["Co", "9d", 0.5, 0, 0.5], ["Co", "18h", 0.1645, 0.8355, 0.9443], ["Ga", "6c", 0, 0, 0.1119], ["Ga", "6c", 0, 0, 0.2231]], "relaxed_in": "r²SCAN", "starting_structure": "a calculated one from the Materials Project"}, "values": {"mean_charges_e": {"Sm": 1.37, "Co": -0.48, "Ga": -0.17}, "charges_of_unlike_sites_e": {"Sm1": 1.3, "Sm2": 1.44, "Co1": -0.47, "Co2": -0.44, "Co3": -0.5, "Ga1": -0.14, "Ga2": -0.19}, "mean_basin_volumes_Å3": {"Sm": 17.6, "Co": 14.8, "Ga": 14.6}}, "ground_state": {"method": "r²SCAN", "program": "our DFT code", "energy_above_hull_meV_per_atom": 105, "magnetic_order_without_4f_moments": "ferrimagnetic"}, "run_times": {"this_property": ["Our DFT code, r²SCAN single point with Bader charges (18 atoms, 392 k-points, spin-polarised): 72 s on 16 vCPUs (AMD EPYC)."]}}